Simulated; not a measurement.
{"material": "amorphous SiO₂/largely crystalline HfO₂ with an oxide layer of 75% Yb and 25% In", "family": "dipole layers between amorphous silica and largely crystalline hafnia", "design": {"dopant": "Yb", "codopant": "In", "share": 25}, "added_cations_1e14_per_cm2": {"In": 1.81, "Yb": 5.44}, "method": "Learned potentials made this structure. NEP89 quenched the two films, and PET-MAD relaxed them, and then, with every mass set to 25 u, melted the middle of the stack at 5000 K, held it at 3200 K for 4.5 ps, cooled it to 1400 K in 9 ps and then to 100 K, and relaxed it. r²SCAN in VASP at 420 eV (PAW, Γ point, dipole correction) then relaxed it for up to 12 steps, towards 0.12 eV/Å. Atoms tagged 0 stayed where the potentials put them, and those tagged 2 moved as one body. A threshold shift is the vacuum step of a blank, which is the same stack with a layer of HfO₂, less this stack's. The learned potential is poor for open 4f shells, so it melted Lu in place of Yb, and only the DFT relaxation tells the two apart. There Yb is trivalent, with its 4f electrons held in the core, so their levels are left out of the gap. Our DFT code has no PAW file of Eu, Gd or Yb with 4f in the core, so VASP calculated these cells. The undoped ones are our DFT code's.", "check_against_measurements": "This method missed its check: for six elements, differences between mean shifts were 0.32 V off, where 0.25 was allowed and predicting no change gives 0.44. That supports a large change's direction, and not its size. The other quantities are unchecked. No measured shift was compared for In. No measured shift was compared for Yb.", "limits": "There is no silicon channel, gate metal or fixed charge, and the layer was put at the interface by hand. The potentials have no explicit long-range electrostatics. PET-MAD's energies favour large dipoles more than r²SCAN's do, so it probably exaggerates differences between layers. The slab's free faces can set its gap. The melt's height is fixed by an assumed volume for each oxide, which the added thickness mostly repeats.", "note": "This is one small glass. Its step scatters from glass to glass by 0.6 to 1.2 V, depending on the layer, so only the mean of many is a prediction. A state's shares are of its weight inside VASP's PAW spheres, and another division would give other shares.", "zero_of_the_shifts": "The blank only adds HfO₂ to HfO₂, which should shift nothing, yet its vacuum step lies 0.26 ± 0.05 V from that of the stack with no layer, for an unknown cause. So the zero of these shifts is unsure by about that much, and those from the blank were mostly more negative than the measured ones. This layer's mean shift is negative from the blank and positive from the stack with no layer, so the calculation doesn't show which way it moves a threshold.", "threshold_shift_of_all_cells_V": {"mean": -0.165, "standard_error": 0.072, "cells": 125, "mean_from_the_stack_with_no_layer": 0.103}, "r2SCAN": {"vacuum_step_hafnia_less_silica_eV": -0.864, "slab_gap_eV": 3.144, "highest_filled_state_shares": {"O": 0.9, "Si": 0.0, "Hf": 0.04, "Yb": 0.05, "In": 0.01}, "lowest_empty_state_shares": {"O": 0.42, "Si": 0.03, "Hf": 0.02, "Yb": 0.01, "In": 0.52}, "threshold_shift_V": -1.064, "largest_force_left_eV_per_angstrom": 0.619, "dopants": {"In": {"effective_coordination_number": 4.46, "oxygen_bond_angstrom": 2.133, "share_of_its_oxygens_on_Si": 0.6, "share_of_its_oxygens_on_Hf": 0.3}, "Yb": {"effective_coordination_number": 5.17, "oxygen_bond_angstrom": 2.194, "share_of_its_oxygens_on_Si": 0.57, "share_of_its_oxygens_on_Hf": 0.53}}, "Si_O_Si_bridges": 37, "oxygens_on_one_Si": 22, "O_O_bonds": 0}, "structure_from_the_learned_potentials": {"cell_angstrom": [10.5, 10.5, 29.0], "elements": "O O O O Si O O Si Si Si O O Si O O O O Si Si O O O O O Si Si O Si O O O O O Si Si Si O Si Si Si Si O O O O O O Si O O O O O O O O O O Si Si Si O O Si O O Si O O O Si O O O O O Hf O O Hf O O O O Hf O O O O O O O Hf O Hf O Hf O O Hf O O Hf Hf Hf Hf O Hf Hf O O Hf O O Hf O O O O O O Hf Hf O Hf O O O O O Hf Hf Hf O O Hf O Hf O O Hf O O O O O Yb O Yb O O O In O O Yb Yb Yb O O O Yb O In", "tags": "10110100000110001001000101100101011111111000110110010101111011101001000121111222212212211111221112221112111221121212212121112112121222221221122211111111111111111111", "positions_angstrom": [[3.969, 6.32, 12.54], [8.428, 9.501, 7.374], [1.252, 2.449, 9.522], [8.792, 9.08, 15.11], [6.46, 1.243, 5.897], [8.54, 9.138, 11.982], [7.334, 5.438, 5.614], [0.918, 10.482, 6.411], [5.293, 10.36, 8.142], [8.407, 6.592, 6.072], [3.147, 2.494, 5.98], [4.811, 2.445, 14.078], [7.431, 9.53, 10.937], [2.041, 4.934, 5.95], [6.105, 4.55, 7.864], [6.341, 0.931, 7.49], [4.857, 10.268, 9.681], [0.314, 2.493, 8.224], [7.405, 8.448, 8.069], [1.739, 9.565, 10.142], [0.814, 1.424, 7.134], [8.409, 8.034, 5.242], [5.873, 8.886, 7.68], [4.69, 5.272, 10.062], [0.693, 5.272, 6.818], [4.544, 10.163, 11.247], [7.523, 0.506, 10.204], [3.574, 0.929, 6.025], [9.287, 2.164, 8.617], [6.5, 4.458, 14.695], [3.861, 0.274, 7.501], [1.251, 1.591, 12.601], [2.281, 0.068, 5.513], [0.451, 9.388, 9.153], [8.032, 9.363, 16.479], [6.808, 6.065, 14.828], [10.144, 3.803, 16.274], [0.626, 6.579, 9.575], [8.951, 1.234, 9.906], [4.696, 0.718, 18.882], [1.947, 8.653, 11.481], [7.872, 6.982, 7.565], [10.147, 10.115, 5.463], [5.003, 0.852, 5.227], [5.972, 9.56, 11.829], [10.264, 7.943, 9.381], [0.218, 3.897, 7.483], [6.023, 3.386, 13.565], [9.394, 1.327, 13.826], [9.927, 5.966, 6.047], [1.153, 6.205, 8.046], [2.859, 4.074, 11.588], [7.592, 0.254, 5.237], [3.579, 8.908, 11.747], [3.555, 4.084, 7.991], [7.353, 2.543, 13.196], [1.663, 7.115, 10.881], [5.412, 4.128, 12.274], [8.946, 2.496, 12.752], [6.264, 4.364, 6.232], [4.24, 5.061, 11.618], [9.96, 0.005, 9.681], [10.431, 5.349, 10.284], [4.898, 4.13, 8.904], [9.203, 2.117, 11.222], [6.743, 2.852, 5.782], [3.355, 4.049, 6.365], [9.624, 3.895, 13.09], [0.94, 9.397, 7.615], [4.732, 4.597, 5.677], [8.635, 9.6, 5.764], [7.384, 8.482, 9.693], [4.766, 9.413, 21.957], [1.074, 5.495, 18.473], [4.627, 9.682, 14.573], [1.161, 7.632, 19.734], [4.666, 0.872, 15.515], [7.535, 0.666, 23.717], [2.237, 9.411, 21.751], [0.995, 2.413, 23.34], [7.534, 7.669, 23.729], [0.714, 9.761, 18.492], [7.534, 4.162, 23.723], [5.091, 4.167, 23.766], [0.74, 0.399, 13.962], [5.091, 7.661, 23.768], [4.77, 2.415, 21.952], [6.374, 7.502, 19.008], [4.089, 5.944, 18.106], [6.419, 4.405, 18.94], [3.637, 7.705, 20.2], [3.433, 4.24, 20.036], [6.24, 2.414, 23.346], [10.013, 9.412, 21.96], [4.448, 3.981, 18.377], [5.918, 10.227, 19.212], [7.38, 2.565, 19.593], [5.093, 0.666, 23.768], [7.486, 5.922, 21.768], [6.238, 9.413, 23.349], [5.498, 6.735, 15.587], [6.476, 9.004, 16.66], [2.422, 9.225, 19.477], [0.99, 5.914, 23.342], [10.066, 0.773, 18.027], [10.345, 7.418, 18.195], [8.581, 0.628, 19.871], [3.652, 7.663, 22.237], [6.234, 5.914, 23.349], [8.384, 0.398, 16.877], [3.511, 0.461, 19.978], [8.899, 7.665, 22.25], [2.474, 1.275, 14.956], [7.484, 9.415, 21.764], [7.548, 5.963, 19.629], [4.769, 5.915, 21.949], [10.347, 4.167, 23.77], [6.4, 1.668, 15.861], [2.288, 7.666, 23.715], [0.203, 1.078, 16.042], [10.015, 5.917, 21.956], [2.556, 6.078, 19.635], [1.523, 2.733, 16.232], [4.099, 0.666, 17.414], [3.655, 4.164, 22.234], [5.391, 2.19, 19.108], [4.962, 2.676, 9.568], [2.241, 2.416, 21.751], [8.909, 5.942, 18.208], [2.288, 4.16, 23.708], [5.081, 7.694, 17.416], [3.657, 0.664, 22.234], [8.903, 4.166, 22.249], [10.348, 0.665, 23.769], [10.017, 2.417, 21.956], [0.993, 9.411, 23.341], [8.73, 8.779, 17.903], [8.905, 0.665, 22.246], [2.288, 0.661, 23.705], [0.429, 7.199, 16.406], [7.562, 9.259, 19.615], [2.239, 5.92, 21.755], [10.346, 7.662, 23.773], [7.49, 2.419, 21.762], [0.06, 6.485, 13.406], [6.834, 6.935, 13.416], [0.702, 4.958, 12.161], [0.794, 2.324, 18.24], [8.879, 7.773, 13.518], [8.524, 2.55, 18.004], [8.316, 6.249, 15.328], [3.302, 3.274, 16.967], [3.083, 2.213, 10.163], [1.666, 3.953, 14.552], [8.654, 4.115, 20.162], [10.055, 4.088, 18.441], [4.965, 7.977, 13.436], [2.856, 2.693, 13.323], [3.872, 1.045, 11.716], [8.717, 7.653, 20.19], [3.454, 8.666, 17.84], [8.371, 2.175, 15.719], [1.162, 9.199, 12.806], [10.412, 5.572, 15.247]]}, "structure_after_r2SCAN": {"cell_angstrom": [10.5, 10.5, 29.0], "elements": "O O O O Si O O Si Si Si O O Si O O O O Si Si O O O O O Si Si O Si O O O O O Si Si Si O Si Si Si Si O O O O O O Si O O O O O O O O O O Si Si Si O O Si O O Si O O O Si O O O O O Hf O O Hf O O O O Hf O O O O O O O Hf O Hf O Hf O O Hf O O Hf Hf Hf Hf O Hf Hf O O Hf O O Hf O O O O O O Hf Hf O Hf O O O O O Hf Hf Hf O O Hf O Hf O O Hf O O O O O Yb O Yb O O O In O O Yb Yb Yb O O O Yb O In", "tags": "10110100000110001001000101100101011111111000110110010101111011101001000121111222212212211111221112221112111221121212212121112112121222221221122211111111111111111111", "positions_angstrom": [[4.32, 6.152, 12.597], [8.428, 9.501, 7.374], [1.298, 2.533, 9.527], [9.731, 8.438, 14.901], [6.46, 1.243, 5.897], [8.827, 8.858, 11.942], [7.334, 5.438, 5.614], [0.918, 10.482, 6.411], [5.293, 10.36, 8.142], [8.407, 6.592, 6.072], [3.147, 2.494, 5.98], [5.281, 2.062, 14.127], [7.702, 9.391, 10.982], [2.041, 4.934, 5.95], [6.105, 4.55, 7.864], [6.341, 0.931, 7.49], [4.987, 10.243, 9.695], [0.314, 2.493, 8.224], [7.405, 8.448, 8.069], [1.998, 9.528, 10.094], [0.814, 1.424, 7.134], [8.409, 8.034, 5.242], [5.873, 8.886, 7.68], [4.781, 5.197, 10.123], [0.693, 5.272, 6.818], [4.802, 10.012, 11.271], [7.804, 0.43, 10.368], [3.574, 0.929, 6.025], [9.287, 2.164, 8.617], [7.026, 4.105, 14.288], [3.861, 0.274, 7.501], [1.517, 1.478, 12.524], [2.281, 0.068, 5.513], [0.634, 9.367, 9.189], [8.898, 8.518, 16.269], [7.406, 5.668, 14.513], [10.688, 2.988, 16.208], [0.756, 6.539, 9.592], [9.146, 1.213, 9.939], [5.66, -0.288, 18.788], [2.268, 8.456, 11.329], [7.872, 6.982, 7.565], [10.147, 10.115, 5.463], [5.003, 0.852, 5.227], [6.236, 9.42, 11.813], [10.433, 7.954, 9.512], [0.218, 3.897, 7.483], [6.316, 3.016, 13.366], [9.606, 0.838, 13.74], [9.927, 5.966, 6.047], [1.153, 6.205, 8.046], [2.93, 3.913, 11.605], [7.592, 0.254, 5.237], [3.853, 8.739, 11.708], [3.555, 4.084, 7.991], [7.493, 2.077, 12.789], [2.015, 7.004, 10.611], [5.325, 3.708, 12.272], [9.119, 2.088, 12.802], [6.264, 4.364, 6.232], [4.319, 4.886, 11.658], [10.226, 0.06, 9.693], [10.454, 5.346, 10.26], [4.898, 4.13, 8.904], [9.581, 2.132, 11.222], [6.743, 2.852, 5.782], [3.355, 4.049, 6.365], [9.772, 3.421, 13.388], [0.94, 9.397, 7.615], [4.732, 4.597, 5.677], [8.635, 9.6, 5.764], [7.486, 8.458, 9.675], [5.792, 8.357, 21.744], [2.109, 4.4, 18.223], [5.413, 9.491, 14.506], [2.156, 6.561, 19.462], [5.209, 0.592, 15.594], [8.561, -0.39, 23.504], [3.263, 8.355, 21.538], [2.021, 1.357, 23.126], [8.561, 6.613, 23.515], [1.625, 8.859, 18.36], [8.56, 3.106, 23.51], [6.118, 3.111, 23.552], [1.064, 0.07, 13.773], [6.117, 6.605, 23.555], [5.796, 1.359, 21.739], [7.354, 6.524, 18.834], [5.138, 4.886, 17.796], [7.406, 3.392, 18.794], [4.621, 6.657, 19.972], [4.565, 3.23, 19.742], [7.266, 1.358, 23.133], [11.039, 8.356, 21.747], [5.535, 2.899, 18.001], [6.906, 9.255, 19.114], [8.269, 1.578, 19.497], [6.119, -0.391, 23.555], [8.512, 4.866, 21.555], [7.264, 8.357, 23.136], [6.054, 6.243, 15.287], [7.426, 7.968, 16.536], [3.3, 8.211, 19.312], [2.016, 4.858, 23.129], [10.821, -0.219, 17.83], [11.243, 6.5, 18.01], [9.564, -0.41, 19.704], [4.678, 6.607, 22.024], [7.26, 4.858, 23.136], [8.94, -0.408, 16.712], [4.484, -0.614, 19.856], [9.925, 6.609, 22.037], [2.954, 0.725, 14.688], [8.51, 8.359, 21.551], [8.47, 4.977, 19.454], [5.795, 4.859, 21.736], [11.373, 3.111, 23.557], [6.814, 1.714, 16.301], [3.314, 6.61, 23.502], [0.747, 0.36, 15.825], [11.041, 4.861, 21.743], [3.605, 5.005, 19.359], [2.152, 1.967, 16.142], [5.09, -0.352, 17.322], [4.681, 3.108, 22.021], [6.305, 1.196, 19.043], [4.928, 2.629, 9.503], [3.268, 1.36, 21.538], [9.84, 5.004, 18.053], [3.314, 3.104, 23.495], [5.945, 6.754, 17.287], [4.683, -0.392, 22.021], [9.929, 3.109, 22.036], [11.374, -0.391, 23.555], [11.043, 1.361, 21.743], [2.019, 8.355, 23.128], [9.745, 8.015, 17.671], [9.931, -0.392, 22.033], [3.314, -0.395, 23.492], [1.201, 6.24, 16.223], [8.525, 8.244, 19.427], [3.265, 4.864, 21.542], [11.372, 6.606, 23.559], [8.516, 1.363, 21.549], [0.584, 5.716, 13.082], [7.423, 6.645, 13.181], [0.644, 4.044, 11.738], [1.57, 1.313, 18.064], [9.588, 7.264, 13.196], [9.462, 1.544, 17.984], [8.914, 5.752, 15.047], [4.074, 2.128, 16.794], [3.125, 1.964, 10.164], [2.262, 3.395, 14.728], [9.587, 3.126, 20.012], [10.954, 3.159, 18.354], [5.541, 7.705, 13.438], [3.35, 2.401, 13.26], [4.099, 0.888, 11.732], [9.722, 6.656, 19.97], [4.318, 7.685, 17.662], [8.939, 1.565, 15.892], [1.367, 8.859, 12.644], [10.964, 4.754, 14.972]]}, "run_times": ["melt and quench of 2 cells with the learned potential PET-MAD, 64 runs (164 atoms): 4,088 to 6,541 s each on 4 vCPUs (AMD EPYC).", "r²SCAN relaxation in VASP, 127 runs (164 atoms): 902 to 9,894 s each on 16 vCPUs (AMD EPYC, Intel Xeon).", "HSE06 single point in VASP, 4 runs (164 atoms): 1,234 to 2,274 s each on 16 vCPUs (AMD EPYC).", "r²SCAN relaxation in VASP, with no result as it passed its time limit: 24,004 s on 16 vCPUs (AMD EPYC)."]}